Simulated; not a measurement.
{"formula": "La3Mg4Zn4", "space_group": "Immm", "property": "surface energy and work function", "of": {"face": "(0 0 1)", "terminations": ["2 Mg, with Zn at 0.75 Å beneath it as cut", "La, with LaZn2 at 1.63 Å beneath it as cut"]}, "method": {"name": "r²SCAN on a slab", "program": "dft", "known_error": "In our r²SCAN tests, work functions were 0.2 eV too low on average and up to 0.7 (37 faces of 16 crystals), and five elements' mean surface energies within 21% of measurement; compounds' are untested."}, "notes": ["The surface stress is rough: in our test on one face of a metal, it went from 0.8 to 1.9 N/m with the mesh and the thickness.", "The cut breaks 28.0 La–Mg (3.47 to 3.78 Å), 8.4 La–Zn (3.32 to 3.37 Å) and 5.6 Mg–Zn (2.78 Å) bonds per nm², for the two new faces together.", "The slab's two sides differ, so its energy and stress are their means, and any pair of numbers is in the order of the terminations.", "The slab is bare and stoichiometric. A learned potential (PET-OMat) chose its cut and starting positions, from which r²SCAN relaxed it, with its middle held. A reconstruction may have been missed, and no other thickness was tried."], "caution": "The crystal's structure or ground state is in some doubt; see the notes after the results.", "structure": {"cell": {"a": 4.555, "b": 7.84, "c": 14.853}, "sites": [["La", "2a", 0, 0, 0], ["La", "4j", 0.5, 0, 0.3903], ["Mg", "8l", 0, 0.3091, 0.3232], ["Zn", "4h", 0, 0.1921, 0.5], ["Zn", "4i", 0, 0, 0.2272]], "relaxed_in": "r²SCAN", "starting_structure": "a calculated one from the Alexandria database", "slab": {"atoms": 22, "thickness_A": 14.9, "surface_cell": {"a": 4.55, "b": 7.84, "gamma": 90.0}}}, "values": {"mean_surface_energy_J_per_m2": 0.91, "work_function_eV": [3.18, 2.56], "mean_tensile_surface_stress_averaged_over_directions_N_per_m": 0.6, "outer_atoms_move_out_from_slab_middle_A": [{"Mg": -0.19}, {"La": -0.05}]}, "ground_state": {"method": "r²SCAN", "program": "dft", "energy_above_hull_meV_per_atom": 55, "magnetic_order": "none", "kind_of_order_is_decided_in_this_method": false}, "notes_on_the_results": {"notes": ["Another cut of this face gives 0.94 J/m², as the mean of its two sides.", "The remaining notes are on the crystal's structure and ground state.", "The magnetic order is undecided, since the lowest states are too close to rank with confidence."]}, "run_times": {"this_property": ["The learned potential PET-OMat, first guess at the structure, which DFT may not use (11 atoms): 12 s on 4 vCPUs (AMD EPYC).", "The learned potential PET-OMat, screening and relaxations of candidate slabs, 3 runs (at most 112 atoms): from 47 s (1 face) to 5.1 min (13 faces) on 16 vCPUs (AMD EPYC), summing to 6.9 min.", "r²SCAN relaxation in a fixed cell, 4 runs (cell with vacuum): from 87 s (22 atoms, 40 k-points, 4 steps) to 16 min (44 atoms, 24 k-points, 4 steps) on 16 vCPUs, summing to 37 min.", "r²SCAN single point, 8 runs: from 66 s (11 atoms, 805 k-points) to 6.0 min (44 atoms, 48 k-points, cell with vacuum) on 16 vCPUs, summing to 19 min.", "Together these used 17 vCPU-hours.", "These runs were for 4 cuts of its faces together."]}}